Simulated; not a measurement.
{"formula": "Ag5SbS4Cl2", "space_group": "Amm2", "property": "band gap", "method": {"name": "HSE06, without phonons or spin–orbit coupling, but for the values that name the coupling", "program": "dft", "known_error": "In our tests on 80 compounds of Cu or Ag, HSE06 missed the measured gap by 0.35 eV on average, and was usually too narrow."}, "notes": ["The change that spin–orbit coupling makes to the gap is from HSE06 made self-consistent with it."], "structure": {"cell": {"a": 7.672, "b": 11.606, "c": 6.218}, "sites": [["Ag", "2a", 0, 0, 0], ["Ag", "8f", 0.2698, 0.1954, 0.4578], ["Sb", "2b", 0.5, 0, 0.052], ["S", "4c", 0.2471, 0, 0.2706], ["S", "4e", 0.5, 0.1655, 0.8274], ["Cl", "4d", 0, 0.1703, 0.7189]], "relaxed_in": "r²SCAN", "starting_structure": "a calculated one, made by putting other elements into a structure from the Materials Project or the Crystallography Open Database and relaxing it with the learned potential PET-OMat"}, "values": {"band_gap_eV": 1.81, "gap_type": "direct", "valence_top_at": "Γ", "conduction_bottom_at": "Γ", "least_direct_gap_eV": 1.81, "band_gap_with_spin_orbit_eV": 1.79, "least_direct_gap_with_spin_orbit_eV": 1.79}, "ground_state": {"method": "r²SCAN", "program": "dft", "energy_above_hull_meV_per_atom": 7, "band_gap_eV": 1.07, "band_gap_with_spin_orbit_eV": 1.06, "magnetic_order": "none"}, "run_times": {"this_property": ["HSE06 single point with band energies (12 atoms, 90 k-points, bands at 4 k-points): 69 s on 16 vCPUs (Intel Xeon).", "HSE06 single point (12 atoms, 3×3×3 k-mesh): 25 s on 16 vCPUs (Intel Xeon).", "HSE06+SOC single point (12 atoms, 3×3×3 k-mesh): 4.0 min on 16 vCPUs (Intel Xeon).", "Together these used 90 vCPU-minutes."]}}